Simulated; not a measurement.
{"formula": "CuScHfS4", "space_group": "Imma", "property": "point defect", "of": {"defect": "Hf vacancy"}, "method": {"name": "r²SCAN supercell at one k-point, searched from several starting structures in PBEsol, corrected for its size, and set against HSE06's band edges", "program": "VASP 6.6.1, with our DFT code for the band edges and the permittivity, and pydefect 0.10.1 for the correction"}, "notes": ["Charges from +2 to −4 were calculated, in a supercell of 56 atoms whose images lie 10.4 Å apart. There, at one mean-value k-point, away from Γ, VASP relaxed 39 defect structures with PBEsol, and then, with r²SCAN, the best at each charge that the defect held. A relaxation stops, often at its first step in the second functional, once it is predicted to gain under 4 meV more in the first or 8 meV in the second, and that gain is counted. One that runs out of steps may have up to 50 meV left. The size correction (after Kumagai and Oba) uses a static permittivity of 18 to 27 by axis, from our DFT code's perturbation theory with r²SCAN. That functional gives this crystal a direct gap of only 0.18 eV, so the permittivity is a rough one, from a coarse k-mesh that avoids the points of high symmetry.", "At a charge of −2 or above, the vacancy's holes can bond the anions around it in many ways. So further starting structures brought those anions together, or moved one towards the empty site. The most promising new structures, if any, were also relaxed in r²SCAN, and count where it finds them clearly lower. A still lower one isn't ruled out.", "The remaining notes are on the crystal's structure and ground state.", "r²SCAN puts Cu's and Ag's filled d levels too high, so such a compound's gap is typically 0.6 to 1.1 eV too narrow, and can close."], "caution": "Some of these results are doubtful; see the notes after them.", "structure": {"cell": {"a": 7.343, "b": 7.343, "c": 10.401}, "sites": [["Cu", "4e", 0, 0.25, 0.6202], ["Sc", "4a", 0, 0, 0], ["Hf", "4c", 0.25, 0.25, 0.25], ["S", "8h", 0, 0.0076, 0.2493], ["S", "8i", 0.2442, 0.25, 0.0066]], "relaxed_in": "r²SCAN", "starting_structure": "a calculated one from the Alexandria database"}, "values": {"host_band_gap_eV": 0.9, "stable_charges": [0, -4], "further_charges_may_be_stable": true, "transition_levels": [{"charges": "0/-4", "above_valence_band_eV": 0.55, "below_conduction_band_eV": 0.35}], "formation_energy_with_fermi_level_at_valence_band_top_eV": {"+2": 3.35, "0": 3.14, "-1": 4.35, "-2": 4.41, "-3": 5.01, "-4": 5.33}, "formation_energy_with_fermi_level_in_mid_gap_eV": 3.14, "growth_for_these_energies": {"favours_the_defect": "most", "chemical_potentials_from_elements_at_0_K_eV": {"Hf": -5.34}, "in_equilibrium_with": ["solid HfS₃ from the Materials Project", "solid Sc₂S₃ from the Materials Project", "solid Cu₂ScS₄ from our own calculations"]}, "opposite_growth": {"chemical_potentials_from_elements_at_0_K_eV": {"Hf": -2.68}, "in_equilibrium_with": ["elemental Cu", "solid HfS₂ from the Materials Project", "solid Sc₂S₃ from the Materials Project"], "adds_to_formation_energy_eV": 2.66}}, "ground_state": {"method": "r²SCAN", "program": "our DFT code", "energy_above_hull_meV_per_atom": 0, "magnetic_order": "none"}, "notes_on_the_results": {"notes": ["Aligned by the mean electrostatic potential, HSE06's valence-band top lies 0.51 eV below r²SCAN's, and its conduction-band bottom 0.19 eV above r²SCAN's, whose gap is 0.20 eV with the supercell's settings. These values leave out spin–orbit coupling, which hardly changes the ground state's gap. Unless it is said below, a deep level stays put while those edges move, so its depth changes by that edge's shift.", "The level (0/−4) takes more than one electron at once (negative U), and there the charge −1 lies 0.66 eV higher, −2 lies 0.18 eV higher and −3 lies 0.22 eV higher. No positive state was found to be stable in the gap (though the crossing (+2/0) lies only 0.10 eV inside the valence band).", "At a charge of −4, its 6 nearest S (at first 2.53 to 2.56 Å away) move about 0.1 Å outwards. At a charge of 0, one S atom nearby moves 2.1 Å, into the empty site, and then has 2 S at 2.12 Å.", "At a charge of −2 it or the atoms near it can rearrange, but the best such structure that was found misses being stable by 0.18 eV where it comes nearest: its 6 nearest S (at first 2.53 to 2.56 Å away) move by up to 0.2 Å outwards and 0.4 Å inwards, and two S have formed a bond of 2.14 Å.", "The following capture's numbers are only for information, and aren't settled, since its level may in truth be shallow. At a charge of −3 the defect can capture an electron from the conduction-band bottom, which frees 0.57 eV. The atoms then move, by 0.5 amu^½ Å in mass-weighted distance, and give 0.12 eV to phonons, so the emission peaks at 0.45 eV. Of that relaxation, 0.11 eV is the correction for the cell's size, mostly for the ions' polarisation beyond it. The motion and its forces are only those within the cell. They relax too little within the cell for the phonons' energy to be told from noise, but by a classical estimate the band is 0.19 eV wide at half its height at 300 K. As it came, that energy is 32 meV, for a Huang–Rhys factor of 3.8, which is only for information. The two states' parabolas cross 0.41 eV up, which is the classical barrier to capture without light. Any error in HSE06's gap passes into these energies. This capture is at the level (−3/−4), 0.33 eV above the valence-band top and 0.57 eV below the conduction-band bottom. That isn't among the levels above, since the state at a charge of −3 misses being stable by 0.22 eV where it comes nearest. In that state, with one unpaired electron and 52% of the atoms' spin on six Cu and two S, its 6 nearest S (at first 2.53 to 2.56 Å away) move about 0.1 Å outwards.", "With the Fermi level at the conduction-band bottom, Sc on Hf's site and a distant vacancy of Sc together cost 1.0 eV less, so there this vacancy may turn into such a pair.", "The size correction reaches 2.2 eV, so the energy at a charge of −3 and −4 is less sure. Only the nearest neighbours are listed, so longer bonds may be left out."], "on_the_method": {"known_error": "This sort of defect wasn't checked systematically, but donors' levels deeper than 0.1 eV were 0.4 eV from measured ones on average, and anion vacancies' 0.6 eV; formation energies were 0.5 eV off for Schottky and Frenkel pairs, nearly all in halides, and a like calculation of neutral oxygen vacancies was 0.8 eV off."}}, "run_times": {"this_property": ["Our DFT code, r²SCAN single point (14 atoms, 3×3×3 k-mesh): 8 s on 4 vCPUs (Intel Xeon).", "Our DFT code, HSE06 single point, 2 runs (14 atoms, 4×4×4 k-mesh): 56 to 70 s each on 16 vCPUs (Intel Xeon).", "Our DFT code, HSE06 single point with band energies (14 atoms, 4×4×4 k-mesh, bands at 4 k-points): 2.4 min on 16 vCPUs (Intel Xeon).", "Our DFT code, r²SCAN single point with band energies (14 atoms, 4×4×4 k-mesh, bands at 4 k-points): 14 s on 4 vCPUs (Intel Xeon).", "Our DFT code, r²SCAN DFPT permittivity and Born charges with their ground state (14 atoms, 3×3×3 k-mesh): 2.5 min on 16 vCPUs (Intel Xeon).", "Our DFT code, r²SCAN DFPT Γ-point phonons with their ground state (14 atoms, 3×3×3 k-mesh): 11 min on 16 vCPUs (Intel Xeon).", "pydefect, finite-size charge corrections, 38 runs: 2 to 3 s each on 4 vCPUs (AMD EPYC), summing to 88 s.", "Its runs, timed or not, include those on the perfect crystal, and any on an element, but not those behind its hull of competing phases."]}}